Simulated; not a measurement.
{"material": "NiAs₂ on AlSb(001)", "family": "metallic compounds on III–V and II–VI semiconductors", "design": {"semiconductor": "AlSb", "face": "(001)", "contact": "NiAs2"}, "name": "NiAs₂ on AlSb(001)", "semiconductor": "AlSb", "semiconductor_face": "(001)", "contact": "NiAs2", "contact_structure": "relaxed from COD 9012572", "contact_space_group": "Pnnm", "spin": "none, so any magnetic order is left out", "terminating_element": null, "segregated_element": null, "method": "Periodic cells of alternating semiconductor and contact, each with two interfaces and its own orientation of the contact, which takes the strain. The learned potential PET-MAD chose each cell's endings and arrangement. Our DFT code then relaxed all but the semiconductor's middle in r²SCAN (PAW, 480 eV). A barrier joins r²SCAN's Fermi level to the bulk's HSE06 band edges through the electrostatic potential in that middle, with spin–orbit coupling in the valence edge. It and the interface energy are means of the cell's two interfaces. The interface energy is against the bulk semiconductor and the strained contact, whose strain energy is the learned potential's, at the chemical potentials given, which are in the middle of any range that is left free, and against the pure element for any added atoms. That with no reservoir has each cell at the potentials that favour it least, of those that the two crystals allow. A relaxation has settled once its forces are under 0.12 eV/Å and the next step promises under 0.03 eV, or once they are under 0.35 eV/Å and two steps have gained under 0.03 eV.", "check_against_measurements": {"summary": "This method failed its comparison with measurements on such contacts. Against 47 published barriers of cleanly laid contacts on III–V crystals, nearly all pure metals and two on an antimony-covered face, it was 0.30 eV off (root mean square), and 0.19 eV too low on average. The difference between two contacts on one crystal was 0.22 eV off, which is worse than the 0.17 eV of predicting none, though the difference between two semiconductors under one metal did beat that. These compounds, the ordered alloys and interface energies are unchecked. So these values are this method's, and aren't known to be a real contact's.", "properties": {}}, "notes": ["arsenic's chemical potential is against its layers as r²SCAN relaxed them, which lie much further apart than in grey arsenic", "every interface is clean and at 0 K; the search lets the outer 3 to 4 Å of each crystal mix, which for a reactive metal can take up most or all of the contact, as that may be only 11 Å thick", "the search is short and can miss the lowest arrangement, and the barriers have no image lowering or band bending", "the k-mesh is shifted to leave out the zone's centre, so states at a band's very edge aren't sampled; a negative barrier means that the Fermi level lies in the band, and its size is rough", "VASP supplied the band edges' small steps from the k-mesh to the true extrema, and the spin–orbit shift"], "caution": "Some of these results are doubtful; see the notes after them.", "electron_barrier_eV": 1.19, "hole_barrier_eV": 0.38, "hse06_band_gap_eV": 1.57, "interface_energy_J_per_m2": 0.78, "interface_energy_with_no_reservoir_J_per_m2": 0.96, "values_are": "means over the cells", "cells_without_a_result": 0, "barrier_standard_error_eV": 0.07, "barrier_standard_error_is": "from the 0.14 eV by which such a contact's cells usually scatter", "chemical_potentials_against_the_elements_eV": {"Al": -0.27, "Sb": -0.27, "Ni": -0.42, "As": -0.21}, "cells": [{"contact_face": "(010)", "contact_strains_percent": [2.9, -5.9], "area_angstrom2": 114.6, "formula": "Al54As64Ni28Sb48", "electron_barrier_eV": 1.12, "hole_barrier_eV": 0.45, "interface_energy_J_per_m2": 0.85, "rough_electron_barriers_at_the_semiconductors_upper_and_lower_faces_from_the_field_in_its_middle_eV": [1.2, 1.05], "k_mesh": [4, 2, 1], "largest_force_eV_per_angstrom": 0.04, "relaxation_settled": true, "thickest_mixed_layer_angstrom": 0.4, "contact_atoms": 92, "contact_atoms_over_3.6_angstrom_from_the_semiconductors": 64, "structure_from_the_learned_potential": {"lattice_angstrom": [[-8.74, 0.0, 0.0], [-4.37, -13.11, 0.0], [-0.886, 4.165, 39.762]], "species": ["As", "As", "As", "As", "As", "As", "As", "Ni", "Ni", "Ni", "Ni", "Ni", "Ni", "Ni", "As", "As", "As", "As", "As", "As", "As", "As", "As", "As", "As", "As", "As", "As", "Al", "Al", "Al", "Al", "Al", "Al", "Sb", "Sb", "Sb", "Sb", "Sb", "Sb", "Al", "Al", "Al", "Al", "Al", "Al", "Sb", "Sb", "Sb", "Sb", "Sb", "Sb", "Al", "Al", "Al", "Al", "Al", "Al", "Sb", "Sb", "Sb", "Sb", "Sb", "Sb", "Al", "Al", "Al", "Al", "Al", "Al", "Sb", "Sb", "Sb", "Sb", "Sb", "Sb", "Al", "Al", "Al", "Al", "Al", "Al", "Sb", "Sb", "Sb", "Sb", "Sb", "Sb", "Al", "Al", "Al", "Al", "Al", "Al", "Sb", "Sb", "Sb", "Sb", "Sb", "Sb", "Al", "Al", "Al", "Al", "Al", "Al", "Sb", "Sb", "Sb", "Sb", "Sb", "Sb", "Al", "Al", "Al", "Al", "Al", "Al", "Sb", "Sb", "Sb", "Sb", "Sb", "Sb", "Al", "Al", "Al", "As", "Al", "Al", "Al", "As", "As", "As", "As", "As", "As", "As", "Ni", "Ni", "Ni", "Ni", "Ni", "Ni", "Ni", "As", "As", "As", "As", "As", "As", "As", "As", "As", "As", "As", "As", "As", "As", "Ni", "Ni", "Ni", "Ni", "Ni", "Ni", "Ni", "As", "As", "As", "As", "As", "As", "As", "As", "As", "As", "As", "As", "As", "As", "Ni", "Ni", "Ni", "Ni", "Ni", "Ni", "Ni", "As", "As", "As", "As", "As", "As", "As"], "cartesian_positions_angstrom": [[-4.021, -3.117, -16.136], [-7.149, -5.047, -16.097], [-0.82, -1.297, -16.081], [-10.822, -12.55, -16.084], [-4.616, -8.782, -16.068], [-10.271, -6.955, -16.031], [-7.582, -10.66, -16.021], [-4.302, -12.373, -15.478], [-6.831, -8.541, -15.442], [-6.246, -3.006, -15.37], [-3.054, -1.072, -15.279], [-9.873, -10.439, -15.241], [-9.372, -4.918, -15.215], [-3.825, -6.752, -15.186], [-12.183, -10.421, -14.692], [-2.863, -4.609, -14.561], [-8.43, -2.841, -14.572], [-8.922, -8.294, -14.513], [-6.057, -6.554, -14.514], [-6.355, -12.176, -14.482], [-5.024, -0.286, -14.263], [-3.105, -2.475, -13.332], [-5.51, -2.471, -13.262], [-8.938, -6.281, -13.041], [-9.234, -11.178, -13.071], [-4.031, -7.41, -12.821], [-8.658, -1.415, -12.626], [-4.311, -9.899, -12.531], [-6.764, -11.026, -12.157], [-6.571, -6.606, -11.982], [-10.813, -6.675, -11.521], [-11.016, -10.851, -11.393], [-1.806, -2.181, -11.299], [-6.84, -2.179, -11.246], [-6.672, -8.803, -10.308], [-6.605, -12.95, -10.136], [-6.532, -4.549, -10.123], [-2.167, -4.46, -9.999], [-10.948, -13.047, -9.875], [-10.802, -8.724, -9.842], [-4.471, -8.734, -8.635], [-4.389, -4.399, -8.503], [-8.691, -4.436, -8.502], [-4.466, -13.048, -8.466], [-8.7, -13.061, -8.465], [-8.595, -8.73, -8.44], [-8.718, -6.56, -6.91], [-8.748, -2.194, -6.995], [-4.388, -6.594, -6.981], [-4.366, -2.186, -6.981], [-8.718, -10.91, -6.914], [-4.394, -10.859, -6.962], [-6.555, -10.925, -5.408], [-6.555, -6.555, -5.408], [-10.925, -10.925, -5.408], [-2.185, -6.555, -5.408], [-2.185, -2.185, -5.408], [-6.555, -2.185, -5.408], [-6.555, -8.74, -3.863], [-6.555, -4.37, -3.863], [-10.925, -8.74, -3.863], [-2.185, -4.37, -3.863], [-6.555, -13.11, -3.863], [-10.925, -13.11, -3.863], [0.0, 0.0, -2.318], [-4.37, -8.74, -2.318], [-4.37, 0.0, -2.318], [-8.74, -8.74, -2.318], [-8.74, -4.37, -2.318], [-4.37, -4.37, -2.318], [-4.37, -10.925, -0.772], [-4.37, -6.555, -0.772], [-8.74, -10.925, -0.772], [-8.74, -6.555, -0.772], [-8.74, -2.185, -0.772], [-4.37, -2.185, -0.772], [-6.555, -2.185, 0.772], [-10.925, -10.925, 0.772], [-2.185, -2.185, 0.772], [-6.555, -10.925, 0.772], [-6.555, -6.555, 0.772], [-10.925, -6.555, 0.772], [-10.925, -13.11, 2.318], [-10.925, -8.74, 2.318], [-6.555, -13.11, 2.318], [-6.555, -8.74, 2.318], [-6.555, -4.37, 2.318], [-2.185, -4.37, 2.318], [-4.37, -4.37, 3.863], [-4.37, 0.0, 3.863], [-8.74, -4.37, 3.863], [0.0, 0.0, 3.863], [-4.37, -8.74, 3.863], [-8.74, -8.74, 3.863], [-4.37, -2.185, 5.408], [-8.74, -10.925, 5.408], [-8.74, -2.185, 5.408], [-4.37, -10.925, 5.408], [-4.37, -6.555, 5.408], [-8.74, -6.555, 5.408], [-2.199, -6.488, 6.941], [-2.178, -2.168, 6.989], [-6.542, -6.599, 6.946], [-6.56, -2.144, 6.934], [-10.934, -10.985, 6.939], [-6.556, -10.96, 6.981], [-11.03, -8.741, 8.353], [-6.391, -4.356, 8.392], [-6.562, -8.769, 8.52], [-2.09, -4.345, 8.56], [-6.63, -0.021, 8.57], [-2.246, -0.006, 8.619], [-8.884, -8.805, 9.864], [-8.504, -4.352, 9.95], [-4.347, -8.793, 10.056], [-4.323, -4.215, 10.085], [-4.474, -0.062, 10.17], [-4.428, -13.103, 10.195], [-8.648, -6.641, 11.361], [-4.074, -6.491, 11.406], [-9.091, -10.866, 11.5], [-8.67, -2.298, 11.585], [-4.466, -10.871, 11.766], [-4.424, -2.189, 11.874], [-6.89, -10.183, 12.766], [-1.921, -5.736, 12.785], [-2.082, -3.066, 13.109], [-7.302, -7.786, 13.339], [-6.738, -2.581, 13.464], [-11.032, -10.608, 13.462], [-5.12, -6.782, 13.767], [-7.093, -4.954, 14.715], [-10.726, -12.771, 14.741], [-0.866, -1.483, 14.779], [-10.32, -7.105, 14.81], [-4.583, -9.041, 14.833], [-4.022, -3.487, 14.919], [-7.605, -11.031, 14.947], [-8.049, -7.224, 15.546], [-11.099, -9.21, 15.56], [-7.374, -1.629, 15.607], [-1.806, -3.474, 15.707], [-4.984, -5.411, 15.715], [-8.631, -12.906, 15.77], [-5.462, -11.026, 15.797], [-8.833, -9.353, 16.272], [-11.933, -11.285, 16.329], [-6.37, -13.102, 16.367], [-5.127, -1.829, 16.38], [-2.687, -5.567, 16.351], [-8.304, -3.638, 16.37], [-5.783, -7.476, 16.4], [-8.588, -6.484, 17.739], [-2.93, -8.391, 17.757], [-7.959, -0.871, 17.798], [-2.365, -2.744, 17.849], [-5.481, -4.62, 17.85], [-9.19, -12.115, 17.869], [-6.057, -10.254, 17.876], [-8.316, -10.059, 18.567], [-11.43, -11.951, 18.588], [-1.464, -0.714, 18.61], [-7.734, -4.434, 18.564], [-4.615, -2.572, 18.618], [-10.84, -6.33, 18.567], [-5.192, -8.198, 18.578], [-10.568, -9.885, 19.324], [-4.939, -11.795, 19.38], [-3.71, -0.538, 19.389], [-9.988, -4.283, 19.367], [-6.862, -2.386, 19.346], [-4.339, -6.144, 19.365], [-7.47, -7.998, 19.307], [-7.765, -10.834, 20.736], [-10.896, -12.705, 20.741], [-0.928, -1.474, 20.768], [-7.154, -5.206, 20.708], [-4.061, -3.314, 20.78], [-10.26, -7.076, 20.742], [-4.625, -8.987, 20.707], [-8.651, -12.877, 21.532], [-7.421, -1.632, 21.509], [-1.82, -3.514, 21.53], [-8.012, -7.254, 21.495], [-4.894, -5.375, 21.522], [-11.103, -9.138, 21.513], [-5.523, -11.03, 21.523], [-8.853, -9.293, 22.284], [-12.02, -11.175, 22.279], [-6.405, -13.071, 22.333], [-8.304, -3.675, 22.21], [-5.182, -1.803, 22.346], [-2.626, -5.576, 22.321], [-5.767, -7.437, 22.187]]}, "structure_relaxed_in_r2scan": {"lattice_angstrom": [[-8.74, 0.0, 0.0], [-4.37, -13.11, 0.0], [-0.877, 4.163, 39.732]], "species": ["As", "As", "As", "As", "As", "As", "As", "Ni", "Ni", "Ni", "Ni", "Ni", "Ni", "Ni", "As", "As", "As", "As", "As", "As", "As", "As", "As", "As", "As", "As", "As", "As", "Al", "Al", "Al", "Al", "Al", "Al", "Sb", "Sb", "Sb", "Sb", "Sb", "Sb", "Al", "Al", "Al", "Al", "Al", "Al", "Sb", "Sb", "Sb", "Sb", "Sb", "Sb", "Al", "Al", "Al", "Al", "Al", "Al", "Sb", "Sb", "Sb", "Sb", "Sb", "Sb", "Al", "Al", "Al", "Al", "Al", "Al", "Sb", "Sb", "Sb", "Sb", "Sb", "Sb", "Al", "Al", "Al", "Al", "Al", "Al", "Sb", "Sb", "Sb", "Sb", "Sb", "Sb", "Al", "Al", "Al", "Al", "Al", "Al", "Sb", "Sb", "Sb", "Sb", "Sb", "Sb", "Al", "Al", "Al", "Al", "Al", "Al", "Sb", "Sb", "Sb", "Sb", "Sb", "Sb", "Al", "Al", "Al", "Al", "Al", "Al", "Sb", "Sb", "Sb", "Sb", "Sb", "Sb", "Al", "Al", "Al", "As", "Al", "Al", "Al", "As", "As", "As", "As", "As", "As", "As", "Ni", "Ni", "Ni", "Ni", "Ni", "Ni", "Ni", "As", "As", "As", "As", "As", "As", "As", "As", "As", "As", "As", "As", "As", "As", "Ni", "Ni", "Ni", "Ni", "Ni", "Ni", "Ni", "As", "As", "As", "As", "As", "As", "As", "As", "As", "As", "As", "As", "As", "As", "Ni", "Ni", "Ni", "Ni", "Ni", "Ni", "Ni", "As", "As", "As", "As", "As", "As", "As"], "cartesian_positions_angstrom": [[-4.035, -3.11, -16.119], [-7.136, -5.054, -16.078], [-0.851, -1.272, -16.074], [-10.843, -12.582, -16.08], [-4.621, -8.788, -16.074], [-10.274, -6.983, -15.99], [-7.604, -10.65, -16.021], [-4.31, -12.353, -15.487], [-6.838, -8.544, -15.432], [-6.267, -2.992, -15.384], [-3.069, -1.056, -15.283], [-9.883, -10.452, -15.262], [-9.377, -4.912, -15.225], [-3.814, -6.768, -15.182], [-12.166, -10.404, -14.705], [-2.853, -4.619, -14.552], [-8.449, -2.829, -14.591], [-8.905, -8.308, -14.449], [-6.045, -6.571, -14.515], [-6.367, -12.166, -14.48], [-5.047, -0.309, -14.252], [-3.09, -2.454, -13.356], [-5.513, -2.512, -13.266], [-8.92, -6.225, -13.061], [-9.223, -11.165, -13.097], [-4.032, -7.424, -12.791], [-8.646, -1.427, -12.62], [-4.292, -9.938, -12.527], [-6.739, -10.994, -12.152], [-6.54, -6.614, -12.006], [-10.786, -6.673, -11.54], [-10.997, -10.846, -11.402], [-1.808, -2.185, -11.307], [-6.832, -2.202, -11.235], [-6.699, -8.796, -10.316], [-6.604, -12.946, -10.156], [-6.539, -4.569, -10.113], [-2.182, -4.462, -10.007], [-10.943, -13.046, -9.895], [-10.801, -8.721, -9.846], [-4.48, -8.732, -8.645], [-4.393, -4.397, -8.501], [-8.704, -4.447, -8.506], [-4.463, -13.051, -8.481], [-8.699, -13.065, -8.472], [-8.605, -8.735, -8.429], [-8.721, -6.562, -6.907], [-8.75, -2.196, -6.998], [-4.389, -6.594, -6.984], [-4.367, -2.185, -6.978], [-8.717, -10.917, -6.914], [-4.394, -10.862, -6.97], [-6.555, -10.925, -5.408], [-6.555, -6.555, -5.408], [-10.925, -10.925, -5.408], [-2.185, -6.555, -5.408], [-2.185, -2.185, -5.408], [-6.555, -2.185, -5.408], [-6.555, -8.74, -3.863], [-6.555, -4.37, -3.863], [-10.925, -8.74, -3.863], [-2.185, -4.37, -3.863], [-6.555, -13.11, -3.863], [-10.925, -13.11, -3.863], [0.0, 0.0, -2.318], [-4.37, -8.74, -2.318], [-4.37, 0.0, -2.318], [-8.74, -8.74, -2.318], [-8.74, -4.37, -2.318], [-4.37, -4.37, -2.318], [-4.37, -10.925, -0.772], [-4.37, -6.555, -0.772], [-8.74, -10.925, -0.772], [-8.74, -6.555, -0.772], [-8.74, -2.185, -0.772], [-4.37, -2.185, -0.772], [-6.555, -2.185, 0.772], [-10.925, -10.925, 0.772], [-2.185, -2.185, 0.772], [-6.555, -10.925, 0.772], [-6.555, -6.555, 0.772], [-10.925, -6.555, 0.772], [-10.925, -13.11, 2.318], [-10.925, -8.74, 2.318], [-6.555, -13.11, 2.318], [-6.555, -8.74, 2.318], [-6.555, -4.37, 2.318], [-2.185, -4.37, 2.318], [-4.37, -4.37, 3.863], [-4.37, 0.0, 3.863], [-8.74, -4.37, 3.863], [0.0, 0.0, 3.863], [-4.37, -8.74, 3.863], [-8.74, -8.74, 3.863], [-4.37, -2.185, 5.408], [-8.74, -10.925, 5.408], [-8.74, -2.185, 5.408], [-4.37, -10.925, 5.408], [-4.37, -6.555, 5.408], [-8.74, -6.555, 5.408], [-2.198, -6.49, 6.943], [-2.173, -2.165, 6.99], [-6.541, -6.59, 6.946], [-6.559, -2.145, 6.934], [-10.933, -10.971, 6.94], [-6.552, -10.95, 6.978], [-11.021, -8.733, 8.363], [-6.396, -4.354, 8.389], [-6.557, -8.762, 8.518], [-2.094, -4.344, 8.557], [-6.632, -0.011, 8.553], [-2.239, 0.006, 8.601], [-8.872, -8.792, 9.873], [-8.498, -4.344, 9.952], [-4.338, -8.773, 10.059], [-4.329, -4.198, 10.078], [-4.472, -0.042, 10.139], [-4.424, -13.098, 10.182], [-8.645, -6.629, 11.386], [-4.09, -6.47, 11.416], [-9.104, -10.857, 11.506], [-8.673, -2.287, 11.595], [-4.463, -10.858, 11.762], [-4.424, -2.154, 11.84], [-6.891, -10.197, 12.775], [-1.921, -5.721, 12.809], [-2.109, -3.046, 13.117], [-7.297, -7.785, 13.369], [-6.717, -2.563, 13.455], [-11.038, -10.617, 13.481], [-5.103, -6.794, 13.786], [-7.069, -4.947, 14.73], [-10.732, -12.796, 14.753], [-0.857, -1.502, 14.807], [-10.291, -7.12, 14.847], [-4.566, -9.07, 14.828], [-4.014, -3.492, 14.925], [-7.574, -11.062, 14.95], [-8.052, -7.243, 15.578], [-11.093, -9.217, 15.59], [-7.384, -1.653, 15.638], [-1.81, -3.501, 15.761], [-4.98, -5.417, 15.747], [-8.64, -12.922, 15.788], [-5.443, -11.059, 15.823], [-8.831, -9.39, 16.266], [-11.934, -11.297, 16.359], [-6.387, -13.127, 16.38], [-5.149, -1.84, 16.4], [-2.699, -5.592, 16.357], [-8.321, -3.67, 16.382], [-5.783, -7.505, 16.409], [-8.602, -6.487, 17.743], [-2.942, -8.391, 17.752], [-7.975, -0.86, 17.802], [-2.389, -2.724, 17.864], [-5.499, -4.614, 17.853], [-9.209, -12.114, 17.857], [-6.07, -10.254, 17.868], [-8.326, -10.063, 18.582], [-11.435, -11.948, 18.613], [-1.464, -0.705, 18.639], [-7.741, -4.437, 18.573], [-4.625, -2.575, 18.633], [-10.848, -6.331, 18.573], [-5.183, -8.196, 18.578], [-10.572, -9.891, 19.327], [-4.935, -11.784, 19.388], [-3.713, -0.538, 19.395], [-9.993, -4.276, 19.369], [-6.869, -2.392, 19.346], [-4.342, -6.15, 19.365], [-7.462, -8.002, 19.301], [-7.78, -10.836, 20.729], [-10.898, -12.704, 20.743], [-0.93, -1.477, 20.771], [-7.15, -5.204, 20.7], [-4.054, -3.299, 20.78], [-10.257, -7.077, 20.717], [-4.62, -8.984, 20.693], [-8.66, -12.869, 21.532], [-7.422, -1.641, 21.492], [-1.817, -3.512, 21.526], [-8.012, -7.25, 21.467], [-4.886, -5.368, 21.498], [-11.112, -9.136, 21.489], [-5.541, -11.024, 21.51], [-8.863, -9.281, 22.26], [-12.047, -11.166, 22.264], [-6.413, -13.072, 22.327], [-8.305, -3.68, 22.215], [-5.192, -1.807, 22.346], [-2.624, -5.57, 22.297], [-5.772, -7.427, 22.175]]}}, {"contact_face": "(111)", "contact_strains_percent": [4.3, -4.2], "area_angstrom2": 114.6, "formula": "Al55As59Ni26Sb48", "electron_barrier_eV": 1.18, "hole_barrier_eV": 0.39, "interface_energy_J_per_m2": 0.8, "k_mesh": [4, 2, 1], "largest_force_eV_per_angstrom": 0.062, "relaxation_settled": true, "thickest_mixed_layer_angstrom": 1.8, "contact_atoms": 85, "contact_atoms_over_3.6_angstrom_from_the_semiconductors": 51, "structure_from_the_learned_potential": {"lattice_angstrom": [[4.37, 4.37, 0.0], [-13.11, 13.11, 0.0], [1.684, -3.574, 39.11]], "species": ["As", "As", "As", "As", "As", "Ni", "Ni", "Ni", "As", "As", "As", "As", "Ni", "Ni", "Ni", "Ni", "Ni", "Al", "As", "As", "As", "As", "As", "Ni", "As", "As", "As", "As", "As", "As", "Al", "Al", "Al", "Al", "Al", "Al", "Sb", "Sb", "Sb", "Sb", "Sb", "Sb", "Al", "Al", "Al", "Al", "Al", "Al", "Sb", "Sb", "Sb", "Sb", "Sb", "Sb", "Al", "Al", "Al", "Al", "Al", "Al", "Sb", "Sb", "Sb", "Sb", "Sb", "Sb", "Al", "Al", "Al", "Al", "Al", "Al", "Sb", "Sb", "Sb", "Sb", "Sb", "Sb", "Al", "Al", "Al", "Al", "Al", "Al", "Sb", "Sb", "Sb", "Sb", "Sb", "Sb", "Al", "Al", "Al", "Al", "Al", "Al", "Sb", "Sb", "Sb", "Sb", "Sb", "Sb", "Al", "Al", "Al", "Al", "Al", "Al", "Sb", "Sb", "Sb", "Sb", "Sb", "Sb", "Al", "Al", "Al", "Al", "Al", "Al", "Sb", "Sb", "Sb", "Sb", "Sb", "Sb", "Al", "Al", "Al", "Al", "Al", "Al", "As", "As", "As", "As", "As", "As", "As", "Ni", "Ni", "As", "As", "As", "As", "As", "Ni", "Ni", "Ni", "As", "As", "As", "Ni", "As", "Ni", "As", "Ni", "As", "As", "As", "As", "As", "As", "As", "Ni", "Ni", "Ni", "As", "As", "As", "As", "As", "As", "Ni", "Ni", "Ni", "As", "As", "As", "As", "As", "As", "Ni", "Ni", "Ni", "As", "As", "As"], "cartesian_positions_angstrom": [[-6.732, 10.883, -16.224], [-1.848, 9.283, -16.379], [1.074, 3.643, -16.546], [3.506, 3.747, -16.487], [-9.188, 10.932, -16.549], [0.186, 1.434, -16.555], [-2.89, 7.076, -16.18], [-5.671, 13.104, -16.18], [-3.75, 4.851, -16.029], [-5.067, 7.941, -15.748], [-1.847, 2.189, -15.685], [-7.832, 14.171, -15.75], [-7.36, 12.284, -14.549], [-6.757, 6.617, -14.917], [0.594, 5.299, -14.976], [-9.797, 12.642, -15.081], [3.783, 4.682, -14.391], [-11.52, 14.305, -14.585], [-1.158, 4.001, -14.096], [-7.471, 10.195, -13.56], [-5.269, 13.17, -13.765], [-7.55, 15.983, -13.972], [-3.146, 7.127, -13.75], [-3.337, 4.704, -13.653], [-10.08, 15.853, -13.396], [-5.212, 5.985, -13.283], [-4.124, 11.034, -13.158], [0.348, 6.827, -13.136], [-8.867, 12.337, -12.884], [-0.271, 2.05, -12.737], [-6.236, 15.112, -11.984], [-1.734, 6.555, -11.81], [-6.085, 10.771, -11.597], [-2.317, 10.98, -11.441], [2.033, 6.49, -11.422], [1.829, 2.262, -11.334], [-11.018, 12.974, -10.168], [-2.201, 8.666, -10.102], [-6.517, 13.074, -10.18], [-2.17, 4.446, -10.105], [-6.446, 8.747, -9.919], [2.092, 4.391, -9.816], [-8.785, 13.105, -8.641], [-4.379, 4.421, -8.578], [-13.085, 13.068, -8.469], [-4.265, 8.695, -8.418], [-4.379, 13.151, -8.523], [-0.122, 4.4, -8.383], [-8.74, 10.966, -6.988], [-8.738, 15.23, -6.976], [-4.366, 6.518, -6.921], [-4.356, 10.95, -6.97], [-0.009, 2.161, -6.935], [-0.006, 6.633, -6.947], [-2.185, 10.925, -5.408], [-6.555, 10.925, -5.408], [2.185, 6.555, -5.408], [-2.185, 6.555, -5.408], [-6.555, 15.295, -5.408], [2.185, 2.185, -5.408], [-6.555, 8.74, -3.863], [-6.555, 13.11, -3.863], [-2.185, 4.37, -3.863], [-2.185, 8.74, -3.863], [-10.925, 13.11, -3.863], [2.185, 4.37, -3.863], [0.0, 8.74, -2.318], [-4.37, 8.74, -2.318], [-8.74, 17.48, -2.318], [0.0, 4.37, -2.318], [-4.37, 13.11, -2.318], [-8.74, 13.11, -2.318], [-4.37, 6.555, -0.772], [-4.37, 10.925, -0.772], [0.0, 2.185, -0.772], [0.0, 6.555, -0.772], [-8.74, 10.925, -0.772], [-8.74, 15.295, -0.772], [2.185, 6.555, 0.772], [-2.185, 6.555, 0.772], [-6.555, 15.295, 0.772], [2.185, 2.185, 0.772], [-2.185, 10.925, 0.772], [-6.555, 10.925, 0.772], [-2.185, 4.37, 2.318], [-2.185, 8.74, 2.318], [-10.925, 13.11, 2.318], [2.185, 4.37, 2.318], [-6.555, 8.74, 2.318], [-6.555, 13.11, 2.318], [-8.74, 17.48, 3.863], [0.0, 4.37, 3.863], [-4.37, 13.11, 3.863], [-8.74, 13.11, 3.863], [0.0, 8.74, 3.863], [-4.37, 8.74, 3.863], [0.0, 2.185, 5.408], [0.0, 6.555, 5.408], [-8.74, 10.925, 5.408], [-8.74, 15.295, 5.408], [-4.37, 6.555, 5.408], [-4.37, 10.925, 5.408], [-6.566, 15.356, 6.938], [2.177, 2.211, 6.998], [-2.188, 10.89, 6.919], [-6.552, 10.915, 6.912], [2.186, 6.541, 6.997], [-2.174, 6.512, 6.952], [-6.491, 13.127, 8.389], [-6.585, 8.715, 8.421], [-2.152, 8.715, 8.46], [-2.127, 4.361, 8.56], [-11.03, 13.128, 8.56], [2.183, 4.38, 8.628], [-8.696, 13.074, 9.83], [-4.391, 8.687, 9.899], [-4.357, 4.416, 10.032], [-4.362, 13.078, 10.008], [0.011, 4.355, 10.228], [-0.051, 0.061, 10.291], [-8.596, 10.973, 11.436], [-4.373, 10.823, 11.438], [-8.701, 15.104, 11.508], [-4.441, 6.616, 11.561], [-0.041, 6.657, 11.634], [-0.028, 2.264, 11.963], [-10.819, 11.045, 12.867], [-2.26, 6.748, 13.085], [-2.255, 10.728, 13.132], [-6.488, 10.975, 13.107], [-2.354, 2.607, 13.3], [-9.695, 14.131, 13.777], [-2.023, 4.783, 14.498], [-11.557, 12.713, 14.516], [-2.148, 8.706, 14.549], [-4.007, 11.558, 14.782], [0.454, 2.68, 14.882], [-5.474, 14.318, 14.886], [-7.394, 9.598, 15.106], [3.863, 4.928, 15.176], [-6.201, 12.102, 15.155], [-10.241, 15.968, 15.236], [1.711, 5.765, 15.481], [-5.377, 7.02, 15.491], [-8.322, 12.912, 15.418], [-4.244, 4.844, 15.61], [-0.232, 4.46, 16.256], [-2.923, 10.179, 16.37], [-10.283, 11.736, 16.328], [-4.763, 8.812, 17.154], [-1.991, 3.064, 17.23], [-7.82, 14.744, 17.072], [-6.938, 9.742, 17.544], [-0.195, 0.38, 17.519], [-9.943, 15.67, 17.582], [-5.975, 11.932, 17.459], [-4.046, 4.002, 17.814], [-0.625, 6.143, 17.912], [-3.542, 11.89, 17.826], [-10.869, 13.446, 17.803], [1.009, 3.406, 18.064], [-9.082, 10.635, 18.019], [-1.822, 9.171, 18.223], [-3.017, 6.158, 17.748], [-6.613, 13.708, 18.824], [-3.676, 7.878, 19.087], [-0.809, 2.056, 19.002], [-8.498, 12.405, 19.639], [-5.576, 6.562, 19.818], [1.702, 5.085, 19.813], [-9.682, 15.477, 19.961], [-6.687, 9.636, 19.964], [0.564, 8.139, 20.177], [-10.627, 13.264, 20.168], [-3.312, 11.801, 20.196], [-0.39, 5.935, 20.343], [-7.241, 15.445, 20.243], [-4.281, 9.614, 20.515], [-1.366, 3.737, 20.56], [0.373, 1.01, 20.747], [-5.419, 12.666, 20.548], [-2.5, 6.811, 20.826], [-7.273, 11.404, 21.422], [-4.421, 5.504, 21.611], [2.883, 3.989, 21.563], [-9.108, 10.064, 22.147], [-1.9, 8.533, 22.518], [0.981, 2.734, 22.449]]}, "structure_relaxed_in_r2scan": {"lattice_angstrom": [[4.37, 4.37, 0.0], [-13.11, 13.11, 0.0], [1.692, -3.56, 39.094]], "species": ["As", "As", "As", "As", "As", "Ni", "Ni", "Ni", "As", "As", "As", "As", "Ni", "Ni", "Ni", "Ni", "Ni", "Al", "As", "As", "As", "As", "As", "Ni", "As", "As", "As", "As", "As", "As", "Al", "Al", "Al", "Al", "Al", "Al", "Sb", "Sb", "Sb", "Sb", "Sb", "Sb", "Al", "Al", "Al", "Al", "Al", "Al", "Sb", "Sb", "Sb", "Sb", "Sb", "Sb", "Al", "Al", "Al", "Al", "Al", "Al", "Sb", "Sb", "Sb", "Sb", "Sb", "Sb", "Al", "Al", "Al", "Al", "Al", "Al", "Sb", "Sb", "Sb", "Sb", "Sb", "Sb", "Al", "Al", "Al", "Al", "Al", "Al", "Sb", "Sb", "Sb", "Sb", "Sb", "Sb", "Al", "Al", "Al", "Al", "Al", "Al", "Sb", "Sb", "Sb", "Sb", "Sb", "Sb", "Al", "Al", "Al", "Al", "Al", "Al", "Sb", "Sb", "Sb", "Sb", "Sb", "Sb", "Al", "Al", "Al", "Al", "Al", "Al", "Sb", "Sb", "Sb", "Sb", "Sb", "Sb", "Al", "Al", "Al", "Al", "Al", "Al", "As", "As", "As", "As", "As", "As", "As", "Ni", "Ni", "As", "As", "As", "As", "As", "Ni", "Ni", "Ni", "As", "As", "As", "Ni", "As", "Ni", "As", "Ni", "As", "As", "As", "As", "As", "As", "As", "Ni", "Ni", "Ni", "As", "As", "As", "As", "As", "As", "Ni", "Ni", "Ni", "As", "As", "As", "As", "As", "As", "Ni", "Ni", "Ni", "As", "As", "As"], "cartesian_positions_angstrom": [[-6.827, 10.767, -16.154], [-1.867, 9.287, -16.343], [1.115, 3.635, -16.515], [3.542, 3.715, -16.402], [-9.247, 10.83, -16.512], [0.216, 1.427, -16.515], [-2.914, 7.074, -16.129], [-5.718, 13.025, -16.133], [-3.784, 4.839, -16.001], [-5.148, 7.95, -15.726], [-1.825, 2.192, -15.673], [-7.878, 13.984, -15.634], [-7.134, 12.06, -14.246], [-6.808, 6.607, -14.878], [0.6, 5.285, -14.942], [-9.708, 12.55, -14.989], [3.866, 4.695, -14.328], [-11.411, 14.204, -14.504], [-1.134, 3.969, -14.073], [-7.024, 9.584, -13.949], [-5.072, 13.189, -13.737], [-7.596, 15.813, -13.896], [-3.172, 7.135, -13.708], [-3.333, 4.685, -13.657], [-10.087, 15.912, -13.357], [-5.217, 5.978, -13.256], [-4.174, 10.942, -13.053], [0.332, 6.826, -13.105], [-8.8, 12.307, -12.764], [-0.237, 2.045, -12.693], [-6.179, 15.114, -11.937], [-1.76, 6.562, -11.777], [-6.418, 10.991, -11.88], [-2.329, 10.97, -11.395], [2.052, 6.509, -11.412], [1.852, 2.274, -11.289], [-11.003, 12.986, -10.152], [-2.203, 8.663, -10.056], [-6.511, 13.117, -10.155], [-2.178, 4.458, -10.076], [-6.526, 8.892, -10.089], [2.098, 4.414, -9.801], [-8.771, 13.132, -8.618], [-4.386, 4.442, -8.531], [-13.08, 13.089, -8.456], [-4.374, 8.752, -8.494], [-4.354, 13.159, -8.534], [-0.111, 4.413, -8.372], [-8.739, 10.972, -6.987], [-8.741, 15.257, -6.961], [-4.382, 6.582, -6.942], [-4.356, 10.961, -6.975], [-0.008, 2.177, -6.926], [-0.007, 6.639, -6.934], [-2.185, 10.925, -5.408], [-6.555, 10.925, -5.408], [2.185, 6.555, -5.408], [-2.185, 6.555, -5.408], [-6.555, 15.295, -5.408], [2.185, 2.185, -5.408], [-6.555, 8.74, -3.863], [-6.555, 13.11, -3.863], [-2.185, 4.37, -3.863], [-2.185, 8.74, -3.863], [-10.925, 13.11, -3.863], [2.185, 4.37, -3.863], [0.0, 8.74, -2.318], [-4.37, 8.74, -2.318], [-8.74, 17.48, -2.318], [0.0, 4.37, -2.318], [-4.37, 13.11, -2.318], [-8.74, 13.11, -2.318], [-4.37, 6.555, -0.772], [-4.37, 10.925, -0.772], [0.0, 2.185, -0.772], [0.0, 6.555, -0.772], [-8.74, 10.925, -0.772], [-8.74, 15.295, -0.772], [2.185, 6.555, 0.772], [-2.185, 6.555, 0.772], [-6.555, 15.295, 0.772], [2.185, 2.185, 0.772], [-2.185, 10.925, 0.772], [-6.555, 10.925, 0.772], [-2.185, 4.37, 2.318], [-2.185, 8.74, 2.318], [-10.925, 13.11, 2.318], [2.185, 4.37, 2.318], [-6.555, 8.74, 2.318], [-6.555, 13.11, 2.318], [-8.74, 17.48, 3.863], [0.0, 4.37, 3.863], [-4.37, 13.11, 3.863], [-8.74, 13.11, 3.863], [0.0, 8.74, 3.863], [-4.37, 8.74, 3.863], [0.0, 2.185, 5.408], [0.0, 6.555, 5.408], [-8.74, 10.925, 5.408], [-8.74, 15.295, 5.408], [-4.37, 6.555, 5.408], [-4.37, 10.925, 5.408], [-6.567, 15.34, 6.935], [2.178, 2.209, 6.995], [-2.193, 10.882, 6.912], [-6.552, 10.91, 6.915], [2.186, 6.544, 6.992], [-2.174, 6.522, 6.945], [-6.519, 13.12, 8.396], [-6.611, 8.7, 8.407], [-2.169, 8.714, 8.456], [-2.147, 4.371, 8.538], [-11.038, 13.119, 8.542], [2.17, 4.383, 8.612], [-8.721, 13.068, 9.842], [-4.42, 8.67, 9.875], [-4.368, 4.412, 10.019], [-4.384, 13.073, 9.996], [-0.013, 4.364, 10.202], [-0.058, 0.088, 10.26], [-8.623, 10.964, 11.447], [-4.436, 10.803, 11.4], [-8.728, 15.124, 11.494], [-4.459, 6.61, 11.549], [-0.044, 6.667, 11.628], [-0.026, 2.267, 11.918], [-10.855, 11.01, 12.87], [-2.271, 6.732, 13.077], [-2.306, 10.67, 13.03], [-6.513, 10.997, 13.107], [-2.329, 2.598, 13.289], [-9.669, 14.162, 13.784], [-1.997, 4.782, 14.501], [-11.52, 12.713, 14.514], [-2.154, 8.715, 14.542], [-3.905, 11.572, 14.752], [0.496, 2.677, 14.977], [-5.45, 14.322, 14.898], [-7.372, 9.56, 15.054], [3.892, 4.933, 15.244], [-6.135, 12.097, 15.17], [-10.225, 15.972, 15.268], [1.732, 5.772, 15.502], [-5.359, 7.036, 15.506], [-8.266, 12.92, 15.381], [-4.239, 4.817, 15.58], [-0.195, 4.463, 16.308], [-2.902, 10.202, 16.397], [-10.234, 11.736, 16.338], [-4.747, 8.812, 17.151], [-1.97, 3.087, 17.244], [-7.783, 14.717, 17.08], [-6.917, 9.754, 17.546], [-0.163, 0.396, 17.548], [-9.9, 15.671, 17.613], [-5.908, 11.964, 17.47], [-4.024, 4.028, 17.811], [-0.617, 6.169, 17.922], [-3.503, 11.909, 17.884], [-10.846, 13.442, 17.827], [1.043, 3.426, 18.111], [-9.047, 10.656, 18.043], [-1.812, 9.183, 18.215], [-2.993, 6.213, 17.686], [-6.573, 13.71, 18.856], [-3.662, 7.894, 19.085], [-0.796, 2.072, 19.032], [-8.474, 12.393, 19.676], [-5.562, 6.543, 19.811], [1.709, 5.099, 19.839], [-9.66, 15.47, 19.989], [-6.668, 9.627, 19.978], [0.56, 8.149, 20.147], [-10.611, 13.267, 20.196], [-3.302, 11.791, 20.226], [-0.393, 5.955, 20.352], [-7.225, 15.434, 20.271], [-4.283, 9.607, 20.528], [-1.383, 3.754, 20.582], [0.389, 1.037, 20.784], [-5.409, 12.66, 20.606], [-2.522, 6.809, 20.831], [-7.264, 11.382, 21.462], [-4.457, 5.467, 21.571], [2.888, 4.007, 21.579], [-9.077, 10.036, 22.2], [-1.94, 8.493, 22.506], [0.983, 2.744, 22.477]]}}, {"contact_face": "(001)", "contact_strains_percent": [6.6, -1.9], "area_angstrom2": 114.6, "formula": "Al55As71Ni36Sb48", "electron_barrier_eV": 1.34, "hole_barrier_eV": 0.23, "interface_energy_J_per_m2": 0.79, "k_mesh": [4, 2, 1], "largest_force_eV_per_angstrom": 0.046, "relaxation_settled": true, "thickest_mixed_layer_angstrom": 1.4, "contact_atoms": 107, "contact_atoms_over_3.6_angstrom_from_the_semiconductors": 75, "structure_from_the_learned_potential": {"lattice_angstrom": [[4.37, 8.74, 0.0], [-8.74, 8.74, 0.0], [1.774, -0.176, 42.009]], "species": ["As", "As", "As", "As", "Ni", "Ni", "As", "As", "Ni", "Ni", "As", "As", "Ni", "Ni", "As", "Al", "Ni", "As", "Ni", "As", "As", "As", "As", "As", "As", "Al", "Al", "Al", "Al", "Al", "Al", "Sb", "Sb", "Sb", "Sb", "Sb", "Sb", "Al", "Al", "Al", "Al", "Al", "Al", "Sb", "Sb", "Sb", "Sb", "Sb", "Sb", "Al", "Al", "Al", "Al", "Al", "Al", "Sb", "Sb", "Sb", "Sb", "Sb", "Sb", "Al", "Al", "Al", "Al", "Al", "Al", "Sb", "Sb", "Sb", "Sb", "Sb", "Sb", "Al", "Al", "Al", "Al", "Al", "Al", "Sb", "Sb", "Sb", "Sb", "Sb", "Sb", "Al", "Al", "Al", "Al", "Al", "Al", "Sb", "Sb", "Sb", "Sb", "Sb", "Sb", "Al", "Al", "Al", "Al", "Al", "Al", "Sb", "Sb", "Sb", "Sb", "Sb", "Sb", "Al", "Al", "Al", "Al", "Al", "Al", "Sb", "Sb", "Sb", "Sb", "Sb", "Sb", "Al", "Al", "Al", "Al", "As", "Al", "Al", "As", "As", "Ni", "As", "As", "As", "As", "Ni", "Ni", "Ni", "As", "As", "As", "Ni", "Ni", "Ni", "As", "Ni", "As", "As", "As", "As", "As", "As", "As", "As", "Ni", "Ni", "Ni", "Ni", "As", "As", "As", "As", "Ni", "Ni", "Ni", "Ni", "As", "As", "As", "As", "As", "As", "As", "As", "As", "As", "As", "As", "Ni", "Ni", "Ni", "Ni", "As", "As", "As", "As", "Ni", "Ni", "Ni", "Ni", "As", "As", "As", "As", "As", "As", "As", "As", "As", "As", "As", "As", "Ni", "Ni", "Ni", "Ni", "As", "As", "As", "As"], "cartesian_positions_angstrom": [[-2.804, 3.427, -15.447], [-6.125, 10.014, -15.417], [-3.604, 5.742, -15.42], [-4.692, 16.588, -15.359], [-1.598, 14.458, -15.374], [1.68, 7.762, -15.358], [-6.785, 12.368, -15.299], [-3.964, 14.261, -15.229], [-3.736, 10.076, -15.193], [-0.418, 3.547, -15.182], [-0.71, 7.722, -15.188], [-1.266, 10.147, -15.166], [-5.46, 13.33, -13.707], [-2.267, 6.654, -13.697], [1.768, 6.316, -13.566], [-7.836, 8.984, -13.581], [-3.635, 4.33, -13.516], [-6.045, 6.989, -13.401], [-5.463, 9.285, -13.33], [-0.463, 5.235, -13.308], [-3.202, 8.729, -13.304], [-4.326, 11.404, -13.165], [-0.22, 2.341, -13.023], [-0.238, 11.096, -12.996], [-4.157, 6.007, -12.141], [-6.644, 11.037, -11.852], [2.025, 10.944, -11.729], [-2.333, 10.846, -11.682], [2.95, 6.55, -11.422], [-3.146, 15.315, -11.415], [-1.863, 6.537, -11.333], [-6.598, 8.827, -10.147], [2.179, 8.781, -10.099], [-2.246, 13.098, -10.106], [-6.525, 13.082, -10.079], [-2.168, 4.263, -9.961], [-2.099, 8.795, -9.92], [-0.007, 0.064, -8.534], [-4.417, 8.721, -8.552], [-0.06, 13.135, -8.539], [-4.371, 13.059, -8.492], [0.054, 4.326, -8.497], [0.085, 8.765, -8.434], [0.01, 2.183, -6.918], [0.008, 6.534, -6.963], [0.004, 10.969, -6.941], [-4.383, 6.56, -6.97], [-4.372, 10.886, -6.948], [-4.374, 15.308, -6.997], [-6.555, 6.555, -5.408], [-6.555, 10.925, -5.408], [2.185, 6.555, -5.408], [-2.185, 2.185, -5.408], [-2.185, 6.555, -5.408], [-2.185, 10.925, -5.408], [-6.555, 8.74, -3.863], [2.185, 4.37, -3.863], [2.185, 8.74, -3.863], [-2.185, 4.37, -3.863], [-2.185, 8.74, -3.863], [-2.185, 13.11, -3.863], [-4.37, 4.37, -2.318], [-4.37, 8.74, -2.318], [-4.37, 13.11, -2.318], [0.0, 0.0, -2.318], [0.0, 4.37, -2.318], [0.0, 8.74, -2.318], [-4.37, 6.555, -0.772], [-4.37, 10.925, -0.772], [-4.37, 15.295, -0.772], [0.0, 2.185, -0.772], [0.0, 6.555, -0.772], [0.0, 10.925, -0.772], [-2.185, 2.185, 0.772], [-2.185, 6.555, 0.772], [-2.185, 10.925, 0.772], [-6.555, 6.555, 0.772], [-6.555, 10.925, 0.772], [2.185, 6.555, 0.772], [-2.185, 4.37, 2.318], [-2.185, 8.74, 2.318], [-2.185, 13.11, 2.318], [-6.555, 8.74, 2.318], [2.185, 4.37, 2.318], [2.185, 8.74, 2.318], [0.0, 0.0, 3.863], [0.0, 4.37, 3.863], [0.0, 8.74, 3.863], [-4.37, 4.37, 3.863], [-4.37, 8.74, 3.863], [-4.37, 13.11, 3.863], [0.0, 2.185, 5.408], [0.0, 6.555, 5.408], [0.0, 10.925, 5.408], [-4.37, 6.555, 5.408], [-4.37, 10.925, 5.408], [-4.37, 15.295, 5.408], [-6.567, 6.563, 6.957], [-6.558, 10.956, 6.938], [2.199, 6.538, 6.948], [-2.185, 2.232, 6.977], [-2.191, 6.54, 6.96], [-2.187, 10.868, 6.975], [2.198, 8.738, 8.452], [-6.511, 8.78, 8.459], [-2.178, 13.091, 8.467], [-6.551, 13.111, 8.515], [-2.293, 8.674, 8.549], [-2.088, 4.412, 8.583], [-0.022, 8.601, 9.935], [0.041, 0.168, 9.964], [-4.362, 4.422, 10.003], [-4.356, 12.899, 10.042], [0.105, 4.521, 10.214], [-4.47, 8.731, 10.215], [-4.302, 15.324, 11.196], [-0.069, 10.847, 11.261], [0.014, 2.301, 11.686], [-4.592, 6.437, 11.722], [-4.631, 10.861, 11.792], [0.027, 6.706, 11.849], [-2.21, 10.285, 12.675], [2.486, 7.33, 12.771], [1.972, 11.004, 12.865], [-2.594, 14.959, 13.187], [-6.447, 8.48, 14.177], [-3.618, 6.716, 14.202], [-7.812, 10.587, 14.238], [-1.82, 8.399, 14.278], [3.131, 9.186, 14.428], [-0.321, 6.58, 14.446], [1.18, 4.756, 14.432], [0.382, 12.659, 14.555], [-5.392, 14.659, 14.608], [-1.915, 11.71, 14.636], [-3.539, 13.316, 14.809], [1.803, 10.965, 15.143], [-5.028, 7.722, 15.846], [-5.041, 12.057, 16.137], [-1.645, 5.658, 16.229], [0.96, 7.468, 16.234], [1.31, 3.271, 16.22], [-1.938, 9.902, 16.263], [3.329, 7.618, 16.273], [-2.109, 14.309, 16.268], [-4.064, 5.498, 16.292], [-1.011, 3.313, 16.311], [-7.386, 7.875, 16.392], [-4.246, 9.781, 16.393], [0.362, 9.82, 16.368], [-7.444, 10.435, 17.96], [-5.267, 14.8, 18.03], [-1.897, 8.3, 18.024], [0.252, 12.639, 18.001], [-0.333, 6.581, 18.033], [1.853, 10.947, 17.923], [-3.616, 13.153, 17.918], [-5.784, 8.815, 18.041], [1.283, 4.893, 18.0], [3.426, 9.24, 18.024], [-1.98, 11.485, 18.017], [-4.111, 7.148, 17.992], [1.299, 3.299, 19.733], [3.482, 7.672, 19.777], [-1.948, 9.886, 19.761], [-4.158, 5.494, 19.73], [-4.98, 12.167, 19.729], [-7.169, 7.771, 19.765], [0.499, 9.968, 19.734], [-1.7, 5.582, 19.762], [-1.155, 3.205, 19.72], [1.034, 7.581, 19.771], [-4.414, 9.797, 19.754], [-2.251, 14.14, 19.717], [-7.423, 10.46, 21.498], [-5.243, 14.81, 21.515], [-1.947, 8.279, 21.505], [0.234, 12.651, 21.493], [-0.333, 6.587, 21.518], [1.854, 10.968, 21.484], [-3.611, 13.147, 21.491], [-5.797, 8.778, 21.495], [1.277, 4.889, 21.501], [3.472, 9.286, 21.51], [-1.982, 11.48, 21.505], [-4.168, 7.099, 21.499], [1.29, 3.296, 23.26], [3.489, 7.683, 23.26], [-1.958, 9.883, 23.248], [-4.148, 5.506, 23.252], [-4.986, 12.147, 23.252], [-7.164, 7.787, 23.251], [0.497, 9.975, 23.259], [-1.697, 5.597, 23.266], [-1.16, 3.209, 23.252], [1.038, 7.6, 23.259], [-4.426, 9.764, 23.242], [-2.241, 14.147, 23.262], [-7.418, 10.476, 25.045], [-5.26, 14.768, 24.921], [-1.912, 8.342, 25.026], [0.218, 12.63, 25.009], [-0.307, 6.632, 25.028], [1.851, 10.939, 25.037], [-3.604, 13.143, 25.009], [-5.812, 8.777, 25.013], [1.264, 4.878, 25.012], [3.465, 9.264, 25.057], [-1.983, 11.463, 25.016], [-4.156, 7.144, 24.94]]}, "structure_relaxed_in_r2scan": {"lattice_angstrom": [[4.37, 8.74, 0.0], [-8.74, 8.74, 0.0], [1.765, -0.191, 41.997]], "species": ["As", "As", "As", "As", "Ni", "Ni", "As", "As", "Ni", "Ni", "As", "As", "Ni", "Ni", "As", "Al", "Ni", "As", "Ni", "As", "As", "As", "As", "As", "As", "Al", "Al", "Al", "Al", "Al", "Al", "Sb", "Sb", "Sb", "Sb", "Sb", "Sb", "Al", "Al", "Al", "Al", "Al", "Al", "Sb", "Sb", "Sb", "Sb", "Sb", "Sb", "Al", "Al", "Al", "Al", "Al", "Al", "Sb", "Sb", "Sb", "Sb", "Sb", "Sb", "Al", "Al", "Al", "Al", "Al", "Al", "Sb", "Sb", "Sb", "Sb", "Sb", "Sb", "Al", "Al", "Al", "Al", "Al", "Al", "Sb", "Sb", "Sb", "Sb", "Sb", "Sb", "Al", "Al", "Al", "Al", "Al", "Al", "Sb", "Sb", "Sb", "Sb", "Sb", "Sb", "Al", "Al", "Al", "Al", "Al", "Al", "Sb", "Sb", "Sb", "Sb", "Sb", "Sb", "Al", "Al", "Al", "Al", "Al", "Al", "Sb", "Sb", "Sb", "Sb", "Sb", "Sb", "Al", "Al", "Al", "Al", "As", "Al", "Al", "As", "As", "Ni", "As", "As", "As", "As", "Ni", "Ni", "Ni", "As", "As", "As", "Ni", "Ni", "Ni", "As", "Ni", "As", "As", "As", "As", "As", "As", "As", "As", "Ni", "Ni", "Ni", "Ni", "As", "As", "As", "As", "Ni", "Ni", "Ni", "Ni", "As", "As", "As", "As", "As", "As", "As", "As", "As", "As", "As", "As", "Ni", "Ni", "Ni", "Ni", "As", "As", "As", "As", "Ni", "Ni", "Ni", "Ni", "As", "As", "As", "As", "As", "As", "As", "As", "As", "As", "As", "As", "Ni", "Ni", "Ni", "Ni", "As", "As", "As", "As"], "cartesian_positions_angstrom": [[-2.794, 3.42, -15.439], [-6.114, 10.042, -15.451], [-3.597, 5.732, -15.427], [-4.68, 16.6, -15.402], [-1.602, 14.468, -15.396], [1.689, 7.778, -15.371], [-6.766, 12.402, -15.303], [-3.964, 14.272, -15.259], [-3.724, 10.094, -15.194], [-0.406, 3.56, -15.194], [-0.703, 7.745, -15.187], [-1.249, 10.177, -15.166], [-5.451, 13.353, -13.723], [-2.271, 6.655, -13.719], [1.765, 6.316, -13.598], [-7.853, 9.013, -13.614], [-3.656, 4.304, -13.523], [-6.043, 7.026, -13.428], [-5.473, 9.312, -13.416], [-0.474, 5.26, -13.394], [-3.195, 8.754, -13.295], [-4.36, 11.415, -13.12], [-0.189, 2.37, -12.98], [-0.246, 11.082, -12.972], [-4.161, 6.014, -12.175], [-6.621, 10.971, -11.805], [2.032, 10.918, -11.723], [-2.348, 10.825, -11.671], [2.954, 6.542, -11.431], [-3.132, 15.317, -11.426], [-1.88, 6.529, -11.333], [-6.621, 8.795, -10.092], [2.179, 8.762, -10.094], [-2.237, 13.094, -10.12], [-6.517, 13.065, -10.079], [-2.164, 4.244, -9.965], [-2.104, 8.792, -9.91], [-0.02, 0.069, -8.498], [-4.411, 8.713, -8.532], [-0.05, 13.131, -8.53], [-4.363, 13.065, -8.485], [0.062, 4.331, -8.486], [0.08, 8.757, -8.426], [0.004, 2.193, -6.91], [0.009, 6.534, -6.954], [0.005, 10.964, -6.943], [-4.384, 6.552, -6.964], [-4.372, 10.887, -6.95], [-4.377, 15.305, -6.983], [-6.555, 6.555, -5.408], [-6.555, 10.925, -5.408], [2.185, 6.555, -5.408], [-2.185, 2.185, -5.408], [-2.185, 6.555, -5.408], [-2.185, 10.925, -5.408], [-6.555, 8.74, -3.863], [2.185, 4.37, -3.863], [2.185, 8.74, -3.863], [-2.185, 4.37, -3.863], [-2.185, 8.74, -3.863], [-2.185, 13.11, -3.863], [-4.37, 4.37, -2.318], [-4.37, 8.74, -2.318], [-4.37, 13.11, -2.318], [0.0, 0.0, -2.318], [0.0, 4.37, -2.318], [0.0, 8.74, -2.318], [-4.37, 6.555, -0.772], [-4.37, 10.925, -0.772], [-4.37, 15.295, -0.772], [0.0, 2.185, -0.772], [0.0, 6.555, -0.772], [0.0, 10.925, -0.772], [-2.185, 2.185, 0.772], [-2.185, 6.555, 0.772], [-2.185, 10.925, 0.772], [-6.555, 6.555, 0.772], [-6.555, 10.925, 0.772], [2.185, 6.555, 0.772], [-2.185, 4.37, 2.318], [-2.185, 8.74, 2.318], [-2.185, 13.11, 2.318], [-6.555, 8.74, 2.318], [2.185, 4.37, 2.318], [2.185, 8.74, 2.318], [0.0, 0.0, 3.863], [0.0, 4.37, 3.863], [0.0, 8.74, 3.863], [-4.37, 4.37, 3.863], [-4.37, 8.74, 3.863], [-4.37, 13.11, 3.863], [0.0, 2.185, 5.408], [0.0, 6.555, 5.408], [0.0, 10.925, 5.408], [-4.37, 6.555, 5.408], [-4.37, 10.925, 5.408], [-4.37, 15.295, 5.408], [-6.567, 6.556, 6.946], [-6.555, 10.954, 6.931], [2.203, 6.54, 6.945], [-2.184, 2.227, 6.971], [-2.19, 6.543, 6.957], [-2.185, 10.874, 6.968], [2.204, 8.741, 8.453], [-6.501, 8.775, 8.44], [-2.184, 13.091, 8.461], [-6.557, 13.108, 8.51], [-2.284, 8.678, 8.543], [-2.097, 4.411, 8.575], [-0.014, 8.612, 9.938], [0.063, 0.161, 9.938], [-4.368, 4.414, 9.988], [-4.359, 12.89, 10.024], [0.097, 4.523, 10.202], [-4.47, 8.731, 10.195], [-4.33, 15.318, 11.172], [-0.078, 10.854, 11.281], [0.027, 2.287, 11.666], [-4.624, 6.427, 11.725], [-4.655, 10.86, 11.78], [0.012, 6.704, 11.838], [-2.238, 10.323, 12.691], [2.477, 7.332, 12.78], [1.996, 10.931, 12.848], [-2.64, 14.995, 13.178], [-6.429, 8.488, 14.176], [-3.61, 6.696, 14.192], [-7.817, 10.587, 14.224], [-1.824, 8.402, 14.263], [3.151, 9.185, 14.445], [-0.314, 6.603, 14.474], [1.177, 4.764, 14.469], [0.365, 12.66, 14.591], [-5.4, 14.667, 14.62], [-1.915, 11.732, 14.671], [-3.535, 13.336, 14.846], [1.809, 10.978, 15.132], [-5.019, 7.718, 15.853], [-5.064, 12.049, 16.116], [-1.654, 5.672, 16.247], [0.957, 7.473, 16.239], [1.305, 3.279, 16.245], [-1.957, 9.898, 16.275], [3.329, 7.623, 16.298], [-2.122, 14.304, 16.304], [-4.069, 5.502, 16.324], [-1.009, 3.327, 16.298], [-7.384, 7.888, 16.389], [-4.251, 9.784, 16.391], [0.345, 9.829, 16.312], [-7.468, 10.419, 17.946], [-5.267, 14.795, 18.035], [-1.917, 8.301, 18.025], [0.25, 12.624, 18.011], [-0.332, 6.592, 18.05], [1.844, 10.93, 17.946], [-3.611, 13.15, 17.927], [-5.785, 8.809, 18.061], [1.293, 4.91, 18.019], [3.425, 9.247, 18.029], [-1.968, 11.484, 18.018], [-4.108, 7.148, 18.019], [1.307, 3.301, 19.73], [3.488, 7.672, 19.78], [-1.941, 9.887, 19.761], [-4.161, 5.486, 19.74], [-4.978, 12.171, 19.708], [-7.17, 7.773, 19.757], [0.504, 9.971, 19.734], [-1.705, 5.579, 19.769], [-1.148, 3.195, 19.721], [1.048, 7.578, 19.771], [-4.392, 9.8, 19.741], [-2.246, 14.128, 19.714], [-7.419, 10.455, 21.487], [-5.24, 14.803, 21.509], [-1.942, 8.271, 21.508], [0.24, 12.638, 21.503], [-0.327, 6.583, 21.512], [1.855, 10.962, 21.483], [-3.608, 13.139, 21.479], [-5.79, 8.78, 21.479], [1.284, 4.895, 21.508], [3.478, 9.29, 21.513], [-1.97, 11.476, 21.498], [-4.17, 7.101, 21.487], [1.292, 3.3, 23.25], [3.487, 7.68, 23.255], [-1.958, 9.869, 23.244], [-4.149, 5.501, 23.242], [-4.984, 12.142, 23.231], [-7.167, 7.795, 23.234], [0.499, 9.975, 23.26], [-1.695, 5.604, 23.264], [-1.157, 3.2, 23.251], [1.042, 7.588, 23.255], [-4.413, 9.754, 23.214], [-2.24, 14.148, 23.237], [-7.42, 10.486, 25.03], [-5.249, 14.758, 24.906], [-1.919, 8.326, 25.031], [0.207, 12.612, 25.004], [-0.31, 6.625, 25.013], [1.857, 10.934, 25.01], [-3.605, 13.126, 24.958], [-5.807, 8.79, 24.97], [1.277, 4.898, 25.007], [3.476, 9.277, 25.052], [-1.991, 11.444, 25.013], [-4.159, 7.145, 24.931]]}}, {"contact_face": "(111)", "contact_strains_percent": [6.1, -5.8], "area_angstrom2": 114.6, "formula": "Al54As60Ni29Sb48", "electron_barrier_eV": 1.13, "hole_barrier_eV": 0.44, "interface_energy_J_per_m2": 0.66, "rough_electron_barriers_at_the_semiconductors_upper_and_lower_faces_from_the_field_in_its_middle_eV": [1.19, 1.08], "k_mesh": [4, 2, 1], "largest_force_eV_per_angstrom": 0.081, "relaxation_settled": true, "thickest_mixed_layer_angstrom": 0.0, "contact_atoms": 89, "contact_atoms_over_3.6_angstrom_from_the_semiconductors": 53, "structure_from_the_learned_potential": {"lattice_angstrom": [[-4.37, 8.74, 0.0], [-8.74, -8.74, 0.0], [-2.897, -5.528, 38.924]], "species": ["As", "As", "As", "As", "Ni", "Ni", "Ni", "As", "As", "As", "As", "As", "Ni", "Ni", "Ni", "As", "As", "Ni", "As", "As", "Ni", "Ni", "As", "As", "As", "As", "As", "As", "As", "As", "Al", "Al", "Al", "Al", "Al", "Al", "Sb", "Sb", "Sb", "Sb", "Sb", "Sb", "Al", "Al", "Al", "Al", "Al", "Al", "Sb", "Sb", "Sb", "Sb", "Sb", "Sb", "Al", "Al", "Al", "Al", "Al", "Al", "Sb", "Sb", "Sb", "Sb", "Sb", "Sb", "Al", "Al", "Al", "Al", "Al", "Al", "Sb", "Sb", "Sb", "Sb", "Sb", "Sb", "Al", "Al", "Al", "Al", "Al", "Al", "Sb", "Sb", "Sb", "Sb", "Sb", "Sb", "Al", "Al", "Al", "Al", "Al", "Al", "Sb", "Sb", "Sb", "Sb", "Sb", "Sb", "Al", "Al", "Al", "Al", "Al", "Al", "Sb", "Sb", "Sb", "Sb", "Sb", "Sb", "Al", "Al", "Al", "Al", "Al", "Al", "Sb", "Sb", "Sb", "Sb", "Sb", "Sb", "Al", "Al", "Al", "Al", "Al", "Al", "Ni", "Ni", "As", "As", "As", "As", "As", "As", "Ni", "Ni", "Ni", "As", "As", "As", "As", "As", "As", "Ni", "Ni", "Ni", "As", "As", "As", "As", "As", "As", "Ni", "Ni", "Ni", "As", "As", "As", "As", "As", "As", "Ni", "Ni", "Ni", "As", "As", "As", "As", "As", "As", "Ni", "Ni", "Ni", "As", "As", "As", "As", "As", "As", "Ni", "Ni", "Ni", "As", "As", "As"], "cartesian_positions_angstrom": [[-7.58, -2.022, -16.346], [-8.991, -7.814, -16.258], [-6.139, 3.858, -16.123], [-5.475, -0.801, -16.094], [-7.264, -4.333, -16.006], [-4.304, 7.334, -16.056], [-5.726, 1.527, -15.978], [-6.86, -6.63, -15.898], [-3.971, 5.052, -15.875], [-9.609, -4.733, -15.751], [-2.288, -1.836, -15.644], [-8.085, 1.188, -15.535], [-9.036, -0.95, -14.928], [-1.719, 1.99, -14.829], [-7.614, 4.892, -14.544], [-2.8, 0.019, -14.109], [-9.902, -2.952, -14.006], [-5.092, -0.293, -13.954], [-8.631, 2.845, -13.69], [-5.282, 1.948, -13.654], [-6.501, -6.461, -13.601], [-3.514, 5.397, -13.571], [-4.001, 7.694, -13.61], [-7.622, -4.243, -13.555], [-10.47, -0.009, -13.372], [-3.193, 3.099, -13.349], [-7.369, -0.581, -13.232], [-4.495, -2.393, -13.04], [-8.783, -6.392, -13.005], [-5.817, 5.213, -12.799], [-2.384, -1.391, -12.141], [-7.052, 1.749, -11.956], [-6.623, -2.534, -11.81], [-11.083, -2.056, -11.773], [-6.751, -6.654, -11.317], [-1.916, 2.454, -11.327], [-6.488, 4.021, -10.373], [-6.572, -0.214, -10.107], [-2.198, 0.143, -10.007], [-10.822, -4.091, -9.944], [-6.573, -4.41, -9.914], [-11.022, -0.108, -9.881], [-4.4, 4.326, -8.642], [-8.608, 4.403, -8.628], [-8.705, -0.01, -8.52], [-4.438, 0.034, -8.522], [-0.073, -0.038, -8.383], [-8.719, -4.302, -8.357], [-4.375, 2.213, -6.976], [-4.409, 6.463, -6.964], [-8.752, -6.549, -6.922], [-8.729, -2.118, -6.885], [-8.715, 2.219, -7.011], [-4.344, -2.183, -7.004], [-2.185, -2.185, -5.408], [-2.185, 2.185, -5.408], [-10.925, -2.185, -5.408], [-6.555, -6.555, -5.408], [-6.555, -2.185, -5.408], [-6.555, 2.185, -5.408], [-2.185, 0.0, -3.863], [-10.925, -4.37, -3.863], [-10.925, 0.0, -3.863], [-6.555, -4.37, -3.863], [-6.555, 0.0, -3.863], [-6.555, 4.37, -3.863], [-4.37, 4.37, -2.318], [-8.74, -8.74, -2.318], [-8.74, -4.37, -2.318], [-8.74, 0.0, -2.318], [-8.74, 4.37, -2.318], [-4.37, 0.0, -2.318], [-4.37, 6.555, -0.772], [-8.74, -6.555, -0.772], [-8.74, -2.185, -0.772], [-8.74, 2.185, -0.772], [-4.37, -2.185, -0.772], [-4.37, 2.185, -0.772], [-2.185, 2.185, 0.772], [-10.925, -2.185, 0.772], [-6.555, -6.555, 0.772], [-6.555, -2.185, 0.772], [-6.555, 2.185, 0.772], [-6.555, 6.555, 0.772], [-10.925, -4.37, 2.318], [-10.925, 0.0, 2.318], [-6.555, -4.37, 2.318], [-6.555, 0.0, 2.318], [-6.555, 4.37, 2.318], [-2.185, 0.0, 2.318], [-13.11, 0.0, 3.863], [-8.74, -4.37, 3.863], [-8.74, 0.0, 3.863], [-4.37, -4.37, 3.863], [-4.37, 0.0, 3.863], [-4.37, 4.37, 3.863], [-8.74, -6.555, 5.408], [-8.74, -2.185, 5.408], [-8.74, 2.185, 5.408], [-4.37, -2.185, 5.408], [-4.37, 2.185, 5.408], [-4.37, 6.555, 5.408], [-10.924, -2.189, 6.943], [-6.568, -6.557, 6.955], [-6.56, -2.191, 6.957], [-6.557, 2.187, 6.946], [-6.55, 6.564, 6.962], [-2.176, 2.164, 6.961], [-6.536, 4.367, 8.49], [-10.88, -4.371, 8.484], [-6.525, 0.002, 8.494], [-10.958, -0.013, 8.5], [-6.622, -4.375, 8.518], [-2.204, -0.005, 8.543], [-8.74, 0.01, 9.975], [-4.399, -4.326, 9.97], [-4.315, 4.26, 10.01], [-0.013, -0.029, 10.089], [-4.39, 0.054, 10.126], [-8.778, -4.379, 10.149], [-8.625, 2.21, 11.452], [-4.442, 6.44, 11.531], [-4.392, -2.201, 11.585], [-8.75, -2.104, 11.629], [-4.078, 2.2, 11.673], [-8.723, -6.596, 11.688], [-6.38, 2.677, 12.973], [-6.423, -6.393, 13.023], [-11.138, -2.266, 13.241], [-6.598, 6.152, 13.201], [-6.48, -2.274, 13.286], [-1.767, 1.68, 13.693], [-8.881, -1.689, 14.176], [-7.274, 4.28, 14.457], [-2.522, -0.528, 14.565], [-9.796, -3.819, 14.725], [-8.309, 2.276, 14.827], [-6.606, -4.272, 14.906], [-5.286, 1.518, 15.038], [-12.429, -1.363, 15.159], [-4.862, -0.778, 15.246], [-10.657, 2.124, 15.31], [-3.316, 5.093, 15.444], [-10.284, -0.209, 15.313], [-3.196, 2.815, 15.333], [-4.462, -3.097, 15.38], [-8.625, -6.965, 15.55], [-7.15, -1.134, 15.59], [-5.568, 4.755, 15.752], [-8.159, -3.149, 16.402], [-0.894, -0.248, 16.426], [-6.676, 2.735, 16.547], [-6.208, 6.487, 17.395], [-9.123, -5.248, 17.256], [-7.708, 0.678, 17.251], [-4.53, -0.389, 17.546], [-2.997, 5.454, 17.712], [-10.329, 2.516, 17.618], [-4.198, -2.683, 17.742], [-2.722, 3.126, 17.699], [-9.998, 0.21, 17.721], [-8.204, 3.741, 17.971], [-2.381, 0.802, 17.863], [-9.6, -2.099, 17.97], [-6.524, -3.144, 18.146], [-5.027, 2.694, 18.202], [-12.339, -0.257, 18.15], [-6.051, 0.632, 18.99], [-4.543, 6.451, 19.129], [-7.481, -5.199, 19.03], [-5.547, 4.382, 19.895], [-8.473, -7.28, 19.805], [-7.051, -1.441, 19.828], [-3.855, -2.483, 20.102], [-2.381, 3.349, 20.091], [-9.678, 0.395, 20.091], [-7.872, 3.946, 20.319], [-2.059, 1.026, 20.224], [-9.331, -1.895, 20.368], [-7.544, 1.628, 20.493], [-1.702, -1.268, 20.542], [-8.968, -4.205, 20.547], [-5.817, -5.249, 20.744], [-4.379, 0.591, 20.676], [-11.635, -2.299, 20.875], [-5.402, -1.457, 21.499], [-3.879, 4.34, 21.588], [-11.182, 1.398, 21.52], [-4.894, 2.276, 22.376], [-12.155, -0.614, 22.612], [-6.305, -3.503, 22.402]]}, "structure_relaxed_in_r2scan": {"lattice_angstrom": [[-4.37, 8.74, 0.0], [-8.74, -8.74, 0.0], [-2.867, -5.503, 38.91]], "species": ["As", "As", "As", "As", "Ni", "Ni", "Ni", "As", "As", "As", "As", "As", "Ni", "Ni", "Ni", "As", "As", "Ni", "As", "As", "Ni", "Ni", "As", "As", "As", "As", "As", "As", "As", "As", "Al", "Al", "Al", "Al", "Al", "Al", "Sb", "Sb", "Sb", "Sb", "Sb", "Sb", "Al", "Al", "Al", "Al", "Al", "Al", "Sb", "Sb", "Sb", "Sb", "Sb", "Sb", "Al", "Al", "Al", "Al", "Al", "Al", "Sb", "Sb", "Sb", "Sb", "Sb", "Sb", "Al", "Al", "Al", "Al", "Al", "Al", "Sb", "Sb", "Sb", "Sb", "Sb", "Sb", "Al", "Al", "Al", "Al", "Al", "Al", "Sb", "Sb", "Sb", "Sb", "Sb", "Sb", "Al", "Al", "Al", "Al", "Al", "Al", "Sb", "Sb", "Sb", "Sb", "Sb", "Sb", "Al", "Al", "Al", "Al", "Al", "Al", "Sb", "Sb", "Sb", "Sb", "Sb", "Sb", "Al", "Al", "Al", "Al", "Al", "Al", "Sb", "Sb", "Sb", "Sb", "Sb", "Sb", "Al", "Al", "Al", "Al", "Al", "Al", "Ni", "Ni", "As", "As", "As", "As", "As", "As", "Ni", "Ni", "Ni", "As", "As", "As", "As", "As", "As", "Ni", "Ni", "Ni", "As", "As", "As", "As", "As", "As", "Ni", "Ni", "Ni", "As", "As", "As", "As", "As", "As", "Ni", "Ni", "Ni", "As", "As", "As", "As", "As", "As", "Ni", "Ni", "Ni", "As", "As", "As", "As", "As", "As", "Ni", "Ni", "Ni", "As", "As", "As"], "cartesian_positions_angstrom": [[-7.578, -2.034, -16.336], [-8.994, -7.811, -16.254], [-6.139, 3.863, -16.134], [-5.472, -0.821, -16.051], [-7.265, -4.339, -16.025], [-4.322, 7.337, -16.058], [-5.74, 1.54, -16.006], [-6.864, -6.644, -15.882], [-3.979, 5.046, -15.897], [-9.597, -4.73, -15.715], [-2.293, -1.834, -15.634], [-8.079, 1.202, -15.515], [-9.058, -0.941, -14.973], [-1.739, 2.001, -14.84], [-7.604, 4.875, -14.553], [-2.836, 0.027, -14.104], [-9.953, -2.924, -14.002], [-5.113, -0.307, -13.918], [-8.614, 2.858, -13.644], [-5.266, 1.929, -13.637], [-6.473, -6.47, -13.589], [-3.526, 5.413, -13.605], [-4.033, 7.688, -13.604], [-7.528, -4.298, -13.572], [-10.48, -0.028, -13.386], [-3.184, 3.111, -13.357], [-7.423, -0.575, -13.23], [-4.467, -2.412, -13.064], [-8.768, -6.398, -13.002], [-5.806, 5.184, -12.765], [-2.334, -1.388, -12.159], [-7.039, 1.682, -11.941], [-6.588, -2.49, -11.817], [-11.08, -2.075, -11.765], [-6.726, -6.641, -11.3], [-1.914, 2.463, -11.324], [-6.485, 3.971, -10.369], [-6.578, -0.232, -10.06], [-2.207, 0.153, -10.016], [-10.832, -4.092, -9.931], [-6.577, -4.388, -9.927], [-11.012, -0.111, -9.884], [-4.403, 4.329, -8.622], [-8.61, 4.408, -8.632], [-8.713, -0.019, -8.491], [-4.428, 0.031, -8.504], [-0.076, -0.023, -8.397], [-8.716, -4.303, -8.357], [-4.374, 2.21, -6.966], [-4.412, 6.479, -6.966], [-8.752, -6.548, -6.918], [-8.732, -2.128, -6.875], [-8.716, 2.224, -7.01], [-4.343, -2.189, -6.995], [-2.185, -2.185, -5.408], [-2.185, 2.185, -5.408], [-10.925, -2.185, -5.408], [-6.555, -6.555, -5.408], [-6.555, -2.185, -5.408], [-6.555, 2.185, -5.408], [-2.185, 0.0, -3.863], [-10.925, -4.37, -3.863], [-10.925, 0.0, -3.863], [-6.555, -4.37, -3.863], [-6.555, 0.0, -3.863], [-6.555, 4.37, -3.863], [-4.37, 4.37, -2.318], [-8.74, -8.74, -2.318], [-8.74, -4.37, -2.318], [-8.74, 0.0, -2.318], [-8.74, 4.37, -2.318], [-4.37, 0.0, -2.318], [-4.37, 6.555, -0.772], [-8.74, -6.555, -0.772], [-8.74, -2.185, -0.772], [-8.74, 2.185, -0.772], [-4.37, -2.185, -0.772], [-4.37, 2.185, -0.772], [-2.185, 2.185, 0.772], [-10.925, -2.185, 0.772], [-6.555, -6.555, 0.772], [-6.555, -2.185, 0.772], [-6.555, 2.185, 0.772], [-6.555, 6.555, 0.772], [-10.925, -4.37, 2.318], [-10.925, 0.0, 2.318], [-6.555, -4.37, 2.318], [-6.555, 0.0, 2.318], [-6.555, 4.37, 2.318], [-2.185, 0.0, 2.318], [-13.11, 0.0, 3.863], [-8.74, -4.37, 3.863], [-8.74, 0.0, 3.863], [-4.37, -4.37, 3.863], [-4.37, 0.0, 3.863], [-4.37, 4.37, 3.863], [-8.74, -6.555, 5.408], [-8.74, -2.185, 5.408], [-8.74, 2.185, 5.408], [-4.37, -2.185, 5.408], [-4.37, 2.185, 5.408], [-4.37, 6.555, 5.408], [-10.923, -2.193, 6.941], [-6.567, -6.554, 6.957], [-6.559, -2.189, 6.956], [-6.559, 2.189, 6.947], [-6.548, 6.555, 6.965], [-2.178, 2.162, 6.96], [-6.546, 4.362, 8.496], [-10.893, -4.376, 8.476], [-6.515, 0.004, 8.486], [-10.962, -0.016, 8.485], [-6.631, -4.369, 8.514], [-2.202, -0.009, 8.534], [-8.738, 0.021, 9.947], [-4.412, -4.321, 9.974], [-4.318, 4.273, 10.008], [-0.008, -0.048, 10.077], [-4.378, 0.059, 10.122], [-8.794, -4.401, 10.141], [-8.621, 2.197, 11.438], [-4.453, 6.442, 11.541], [-4.421, -2.189, 11.6], [-8.789, -2.1, 11.586], [-4.083, 2.212, 11.684], [-8.714, -6.615, 11.687], [-6.404, 2.648, 12.972], [-6.407, -6.406, 13.034], [-11.121, -2.208, 13.196], [-6.62, 6.177, 13.198], [-6.581, -2.346, 13.212], [-1.791, 1.736, 13.665], [-8.883, -1.688, 14.175], [-7.272, 4.294, 14.47], [-2.521, -0.485, 14.557], [-9.814, -3.81, 14.687], [-8.316, 2.288, 14.776], [-6.596, -4.264, 14.91], [-5.287, 1.514, 15.058], [-12.431, -1.34, 15.163], [-4.831, -0.766, 15.32], [-10.665, 2.122, 15.328], [-3.331, 5.129, 15.408], [-10.302, -0.189, 15.272], [-3.213, 2.836, 15.368], [-4.468, -3.091, 15.388], [-8.633, -6.971, 15.541], [-7.119, -1.103, 15.527], [-5.567, 4.756, 15.735], [-8.16, -3.138, 16.368], [-0.891, -0.244, 16.449], [-6.689, 2.697, 16.569], [-6.2, 6.479, 17.39], [-9.126, -5.237, 17.242], [-7.689, 0.635, 17.274], [-4.516, -0.403, 17.58], [-2.998, 5.448, 17.668], [-10.326, 2.524, 17.622], [-4.185, -2.709, 17.757], [-2.718, 3.096, 17.75], [-9.982, 0.203, 17.715], [-8.208, 3.722, 17.979], [-2.382, 0.788, 17.882], [-9.599, -2.107, 17.932], [-6.526, -3.16, 18.133], [-5.017, 2.684, 18.22], [-12.318, -0.258, 18.147], [-6.038, 0.62, 19.005], [-4.52, 6.452, 19.107], [-7.48, -5.205, 19.029], [-5.521, 4.374, 19.92], [-8.458, -7.29, 19.822], [-7.034, -1.456, 19.826], [-3.819, -2.477, 20.118], [-2.36, 3.33, 20.122], [-9.657, 0.399, 20.104], [-7.855, 3.95, 20.319], [-2.036, 1.015, 20.232], [-9.321, -1.887, 20.34], [-7.537, 1.636, 20.473], [-1.674, -1.276, 20.524], [-8.975, -4.194, 20.515], [-5.811, -5.236, 20.73], [-4.35, 0.6, 20.668], [-11.626, -2.292, 20.853], [-5.376, -1.454, 21.498], [-3.843, 4.338, 21.609], [-11.161, 1.401, 21.524], [-4.892, 2.28, 22.356], [-12.136, -0.6, 22.599], [-6.293, -3.49, 22.384]]}}], "notes_on_the_results": {"notes": ["in 1 of its 4 cells the two crystals have mixed, so the interface isn't abrupt: the barrier there is that of the mixed layer found, and not of the contact's own crystal and face, and the interface energy includes the heat of that reaction, as far as this thin cell and short search let it go", "the search could add or remove atoms at the chemical potentials given, as if from a reservoir, and the interface energy includes what that gained; had the two crystals been their only source, with pure elements left over, the same cells would give 0.96 J/m², or less if those elements reacted in turn"]}, "run_times": ["structure search with the learned potential PET-MAD, 4 runs (188 to 210 atoms): 1,046 to 1,090 s each on 16 vCPUs (AMD EPYC).", "r²SCAN relaxation in our DFT code, 4 runs (188 to 210 atoms): 158 to 526 s each on 60 vCPUs (AMD EPYC, Intel Xeon).", "r²SCAN single point in our DFT code (194 atoms): 449 s on 60 vCPUs (AMD EPYC).", "r²SCAN single point in our DFT code, 3 runs (188 to 210 atoms): 165 to 328 s each on 60 vCPUs (AMD EPYC, Intel Xeon)."]}